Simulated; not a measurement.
{"formula": "La2Co3PtAs4", "space_group": "P-4m2", "property": "altermagnetism and spin splitting", "method": {"name": "r²SCAN", "program": "dft", "known_error": "Its classing of a given order agreed with a second analysis for all 137 antiferromagnets in our tests, so it is as sure as the calculated order and structure."}, "notes": ["The values leave out spin–orbit coupling.", "The remaining notes are on the crystal's structure and ground state.", "r²SCAN puts the magnetic metals Cr, Fe and Co too low in energy beside many of their compounds, so one that has been made can seem unstable, most of all where that element is among its competing phases.", "r²SCAN can give a metal moments that are too large, or that the real one lacks, and can choose the wrong order."], "structure": {"cell": {"a": 4.257, "c": 9.613}, "sites": [["La", "2g", 0, 0.5, 0.2577], ["Co", "1a", 0, 0, 0], ["Co", "2g", 0, 0.5, 0.6063], ["Pt", "1b", 0.5, 0.5, 0], ["As", "1c", 0.5, 0.5, 0.5], ["As", "1d", 0, 0, 0.5], ["As", "2g", 0, 0.5, 0.8533]], "relaxed_in": "r²SCAN", "starting_structure": "a calculated one from the Alexandria database"}, "values": {"is_altermagnet": false, "largest_spin_moment_within_a_sphere_μB": 1.66}, "ground_state": {"method": "r²SCAN", "program": "dft", "energy_above_hull_meV_per_atom": 72, "magnetic_order": "antiferromagnetic"}, "notes_on_the_results": {"notes": ["In the calculated order, spins are opposed in all of the Co1–Co1 pairs at 4.26 Å and in none at 6.02 Å. An element's sites are numbered as they come in the structure. The real crystal's pattern can be another.", "It isn't an altermagnet, since a translation takes one spin's atoms to the other's, which makes the two spins' bands the same at every k-point. None of the orders that were searched is one."]}}